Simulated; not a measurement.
{"formula": "Ni2GeSi", "space_group": "P2_1/m", "property": "surface energy and work function", "of": {"face": "(0 0 1)", "termination": "Ge, with Ni at 0.65 Å beneath it as cut"}, "method": {"name": "r²SCAN on a slab", "program": "dft", "known_error": "In our r²SCAN tests, work functions were 0.2 eV too low on average and up to 0.7 (37 faces of 16 crystals), and five elements' mean surface energies within 21% of measurement; compounds' are untested."}, "notes": ["The slab has no spin, so any moment that Ni would take up at the face is left out.", "The surface stress is rough: in our test on one face of a metal, it went from 0.8 to 1.9 N/m with the mesh and the thickness.", "The cut breaks 22.7 Ni–Ge (2.33 to 2.50 Å), 11.3 Ge–Ge (2.77 Å) and 11.3 Ni–Ni (2.87 Å) bonds per nm², for the two new faces together.", "The slab is bare and stoichiometric. A learned potential (PET-OMat) chose its cut and starting positions, from which r²SCAN relaxed it. A reconstruction may have been missed, and no other thickness was tried."], "values": {"surface_energy_J_per_m2": 1.43, "work_function_eV": 4.53, "tensile_surface_stress_averaged_over_directions_N_per_m": 1.3, "outer_atoms_move_out_from_slab_middle_A": {"Ge": {"least": -0.12, "greatest": 0.03}}}, "structure": {"cell": {"a": 5.214, "b": 3.381, "c": 5.72, "beta": 90.08}, "sites": [["Ni", "2e", 0.001, 0.25, 0.2977], ["Ni", "2e", 0.5109, 0.25, 0.1806], ["Ge", "2e", 0.6874, 0.25, 0.588], ["Si", "2e", 0.1834, 0.25, 0.9211]], "relaxed_in": "r²SCAN", "starting_structure": "an ordered model of a disordered alloy, made by putting other elements into a structure from the Materials Project or the Crystallography Open Database and relaxing it with the learned potential PET-OMat", "slab": {"atoms": 48, "thickness_A": 17.2, "surface_cell": {"a": 5.21, "b": 6.76, "gamma": 90.0}}}, "ground_state": {"method": "r²SCAN", "program": "dft", "energy_above_hull_meV_per_atom": 33, "magnetic_order": "none"}, "notes_on_the_results": {"notes": ["Relaxing doubles the face's cell."]}, "run_times": {"this_property": ["The learned potential PET-OMat, first guess at the structure, which DFT may not use (8 atoms): 8 s on 4 vCPUs (Intel Xeon).", "The learned potential PET-OMat, screening and relaxations of candidate slabs, 3 runs (at most 112 atoms): from 53 s (1 face) to 4.3 min (14 faces) on 16 vCPUs (Intel Xeon), summing to 6.1 min.", "r²SCAN relaxation in a fixed cell, 5 runs (cell with vacuum): from 19 s (24 atoms, 55 k-points, 5 steps) to 89 s (48 atoms, 36 k-points, 6 steps) on 16 vCPUs (AMD EPYC), summing to 4.3 min.", "r²SCAN single point, 9 runs: from 14 s (8 atoms, 1,904 k-points) to 1.8 min (48 atoms, 81 k-points, cell with vacuum) on 16 vCPUs (AMD EPYC), summing to 6.9 min.", "Together these used 4.6 vCPU-hours.", "These runs were for 5 cuts of its faces together."]}}